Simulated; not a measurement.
{"formula": "Sr3ZnGa", "space_group": "Cmcm", "property": "optical response and colour of a metal", "method": {"name": "r²SCAN+rVV10", "program": "dft", "known_error": "In our tests on 21 metals, its reflectance near 633 nm missed the measured one by 4 percentage points in the median, but by 19 to 28 in copper, TiN and AuAl₂, and in an earlier test by 38 in VN."}, "notes": ["The spectrum is that of independent particles, without local fields or spin–orbit coupling. The free electrons' damping isn't calculated, but taken as 0.1 eV. The transitions between bands are smeared by 0.1 eV, and their lifetimes, which would smooth peaks and dips, are left out.", "A reflectance is a flat surface's at normal incidence, and the colour is that of its mirror reflection in daylight. They and ε are means over polarisations. The film is free-standing and has that mean ε, and the sunlight is AM1.5G. The sphere is far smaller than the wavelength, and a value for a range is a mean over photon energy. The dip is the lowest clear local minimum from 390 to 750 nm, and its place is only rough.", "Local fields would change ε most for light polarised perpendicular to its layers.", "The lowest plasmon is taken as the first energy at which ε₁ rises through zero with an ε₂ under 2, or under 5 if that zero is sharp. The strongest peak of energy loss can lie far higher. Over 8 eV ε₁ often grazes zero, so the plasmon can be many eV wide, and another zero could have counted. Its energy hasn't been tested against measurement."], "values": {"unscreened_plasma_energy_of_free_electrons_eV": 2.69, "least_unscreened_plasma_energy_over_polarisations_eV": 2.53, "polarisation_of_plasmon_and_onset": "along b", "lowest_plasmon_eV": 9.33, "interband_onset_eV": null, "reflectance_percent": {"450 nm": 58, "550 nm": 61, "633 nm": 64, "650 nm": 64}, "permittivity_at_633_nm": {"ε1": -8.5, "ε2": 11}, "dip_in_reflectance": {"wavelength_nm": 510, "reflectance_percent": 53}, "interband_ε2": {"0.5 eV": 76, "0.75 eV": 53, "1 eV": 29, "1.25 eV": 19, "1.5 eV": 17, "2 eV": 11, "3 eV": 4.2, "5 eV": 4.0}, "plasmonic_quality_−ε1/ε2_at_633_nm": 0.77, "colour_CIELAB": {"L*": 82, "a*": 5, "b*": 3, "C*": 6}, "sunlight_absorbed_by_an_opaque_piece_percent": 36, "daylight_through_a_10_nm_film_percent": 43, "width_of_hyperbolic_range_eV": 0.0, "absorption_of_a_small_sphere_in_water_um2_per_um3": {"400 to 700 nm": 36, "700 to 1350 nm": 6.7}, "mean_interband_ε2_from_800_to_2500_nm": 36}, "structure": {"cell": {"a": 5.529, "b": 21.927, "c": 5.525}, "sites": [["Sr", "4c", 0, 0.0789, 0.25], ["Sr", "4c", 0, 0.2494, 0.25], ["Sr", "4c", 0, 0.4199, 0.25], ["Zn", "4c", 0, 0.6629, 0.25], ["Ga", "4c", 0, 0.839, 0.25]], "relaxed_in": "r²SCAN+rVV10", "starting_structure": "a calculated one from the Alexandria database"}, "ground_state": {"method": "r²SCAN+rVV10", "program": "dft", "energy_above_hull_meV_per_atom": 23, "magnetic_order": "none"}, "notes_on_the_results": {"notes": ["The free electrons' plasma energy is 2.69 eV (2.6 along a, 2.9 along b and 2.5 along c). The plasmon is given for light polarised along b, where the crystal conducts best. That polarisation's ε₁ first rises through zero at 4.23 eV, but with an ε₂ of 2.7 that is too damped to count as a plasmon. With such a loss a zero counts only if its width is under a fifth of its energy, and this one's width is 1.22 eV. The lowest zero that is sharp, or has little loss, is the plasmon at 9.33 eV.", "Up to 8 eV, the mean ε₂ of the transitions between bands has a local peak of 4.1 at 4.8 eV. For light polarised along b, the ε₂ of the transitions between bands is already over 1 at 0.3 eV, the lowest energy that is looked at, so no onset is given. A clear window, in which it stays under 1 just above the plasmon, is looked for only where the plasmon lies under 5 eV.", "At 633 nm, depending on the polarisation, it reflects 63% along a, 67% along b and 63% along c, a contrast of 4 points.", "Between 0.5 and 5 eV, a small sphere of it in water absorbs with its most prominent peak at 3.28 eV, where its cross-section for each volume is 112 μm² per μm³ and ε is −3.1 + 2.7i for the polarisation that absorbs most. The sphere's plasmon needs ε₁ near −3.5 and a small ε₂.", "From 4.24 eV to 4.62 eV, ε₁ is negative for one polarisation and positive for another, and that is the widest of several such stretches. But to count as hyperbolic it has to be larger in size than ε₂ in both, and no such range is 0.05 eV wide. Within that stretch it comes nearest at 4.49 eV, where ε is −0.49 + 3.9i along a, 0.45 + 3.7i along b and −0.29 + 3.9i along c."]}, "run_times": {"this_property": ["r²SCAN+rVV10 single point with independent-particle optics (10 atoms, 196 k-points, 120 empty bands, k·p interpolation between the k-points): 37 min on 4 vCPUs (AMD EPYC 9R45)."]}}